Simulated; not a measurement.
{"formula": "SnF3", "space_group": "Fm-3m", "property": "quasiparticle band gap", "method": {"name": "G₀W₀ from r²SCAN, without phonons or spin–orbit coupling, but for the values that name the coupling", "program": "dft", "known_error": "In our tests on 16 semiconductors with heavy atoms, none an oxide, G₀W₀ from r²SCAN missed the measured band gap by 0.2 eV on average without spin–orbit coupling, and by 0.13 with it."}, "notes": ["For the gap with spin–orbit coupling, each band edge is moved as the coupling moves it in r²SCAN.", "Excitons absorb light below this gap: in our calculations on halides by 0.1 eV in a network with a narrow gap, as in PbI₂, and by 0.5 to 2.3 eV where the gap is wide or the complexes are separate, as in NaCl, LiF and Cs₂TiBr₆.", "The DFT code gives the quasiparticle levels, and our own scripts extrapolate them in plane waves and k-points and interpolate them onto a denser mesh of k-points.", "The remaining notes are on the crystal's structure and ground state.", "A real form can lie above another if it is made at high pressure or temperature. DFT can also misrank two forms, as r²SCAN puts rutile above anatase, and hcp Co above bcc."], "caution": "The crystal's structure or ground state is in some doubt; see the notes after the results.", "structure": {"cell": {"a": 8.703}, "sites": [["Sn", "4a", 0, 0, 0], ["Sn", "4b", 0.5, 0.5, 0.5], ["F", "24e", 0.2273, 0, 0]], "relaxed_in": "r²SCAN", "starting_structure": "a calculated one from the Materials Project"}, "values": {"band_gap_eV": 5.97, "gap_type": "indirect", "valence_top_at": "X", "conduction_bottom_at": "L", "least_direct_gap_eV": 6.54, "least_direct_gap_at": "L", "numerical_error_eV": 0.08, "quasiparticle_weight_at_valence_top": 0.8, "quasiparticle_weight_at_conduction_bottom": 0.84, "gap_between_the_same_states_in_r²SCAN_eV": 3.38, "gap_between_the_same_states_with_bare_exchange_eV": 10.6, "band_gap_with_spin_orbit_eV": 5.95, "least_direct_gap_with_spin_orbit_eV": 6.52}, "ground_state": {"method": "r²SCAN", "program": "dft", "energy_above_hull_meV_per_atom": 36, "band_gap_eV": 3.38, "band_gap_with_spin_orbit_eV": 3.37, "magnetic_order": "none"}, "notes_on_the_results": {"notes": ["On 64 k-points, with the screening and the empty bands cut off at 100 eV, G₀W₀'s gap is an unconverged 5.76 eV. Extrapolating the mesh, from 16 and 64 points, changes that by −0.02 eV. Extrapolating the basis, by runs with harder PAW files and cutoffs of up to 260 eV on a coarser mesh, and by a remainder that is fitted to higher cutoffs in small cells, changes it by +0.23 eV. The numerical error is about ±0.08 eV, mostly from the basis.", "Spin–orbit coupling changes r²SCAN's gap by under 0.02 eV.", "The remaining notes are on the crystal's structure and ground state.", "The crystal lies 36 meV per atom above another structure of this formula, one built by analogy with a form of SnGeF₆, in space group C2/c."]}, "run_times": {"this_property": ["G₀W₀@r²SCAN quasiparticle energies with their ground state, 6 runs (8 atoms): from 8 s (4 k-points, 409 bands, 100 eV screening cutoff) to 40 s (4 k-points, 1,612 bands, 260 eV screening cutoff) on 4 vCPUs (Intel Xeon), summing to 1.9 min.", "r²SCAN single point with band energies (8 atoms, 4×4×4 k-mesh, bands at 4 k-points): 8 s on 4 vCPUs (Intel Xeon).", "r²SCAN+SOC single point with band energies (8 atoms, 4×4×4 k-mesh, with a search for the band edges over many further k-points): 6 s on 16 vCPUs (Intel Xeon).", "Together these used 9.6 vCPU-minutes."]}}